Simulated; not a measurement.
{"formula": "Ba2In", "space_group": "Pnma", "property": "barrier to an atom's migration", "of": {"atom": "Ba", "mechanism": "vacancy", "path": "the easiest that leads in all three directions"}, "method": {"name": "r²SCAN in a supercell, on paths from nudged elastic bands in the learned potential PET-OMat", "program": "The DFT code, with UPET 0.3.1 and ASE 3.30 for the paths", "known_error": "For vacancies in eight pure metals in our tests, plain r²SCAN missed measured barriers by 0.12 eV on average."}, "notes": ["The barrier is the least energy, above the lowest form of one isolated vacancy, at which the hops that were found join into one network in three directions. The energy to make the vacancy, its binding to other defects, and zero-point motion are left out.", "The supercell has 48 atoms and repeats every 13.7 Å, with the crystal's lattice held. The vacancy is neutral, since the crystal is a metal.", "The potential's own figures and the size corrections come from structures that the learned potential PET-OMat relaxed and DFT didn't. The potential was trained on PBE.", "Only hops between Ba's own sites were tried, though in an alloy a path through another element's may be lower.", "Each energy has its own size correction, for the strain between the defect and its periodic copies, which the potential finds in a cell of 288 atoms.", "The limiting hop is that of DFT's path, and needn't be the one that sets the potential's own barrier.", "PET-OMat takes no spins as input, and learned mostly from parallel ones.", "An element's sites are numbered in the order in which the structure lists them.", "The search follows a limited number of forms and hops, and can miss a lower path.", "Fixed settings of the search for hops, unless a run says otherwise: BFGS relaxes the defect's forms to 0.015 eV/Å or for 150 steps, whichever comes first. Each hop is first relaxed halfway along, in up to 5 of the roomiest ways past the atoms in between. Only hops that may bear on a barrier, and a few more, get a band, by one of those ways. Another way gets one only if its middle lies below that band's top, so a lower way can be missed. A band starts with 5 to 9 images between its ends, and has springs of 1 eV/Å² and the improved tangent. FIRE moves it to 0.3 eV/Å or for 25 steps, and then, with its top image climbing and looser limits for the others, to 0.04 eV/Å or for 80 steps. A band that passes a resting place is split there. A top image that hasn't settled is then moved on its own, by BFGS. A hop is given up if its ends relax to other places, if over 0.12 eV/Å is left on its top image, or if an atom jumps over 2.2 Å between images. In a larger cell BFGS relaxes each form and saddle to 0.01 eV/Å or for 110 steps, with a saddle kept from moving along its unstable mode, or along its band if none is found. It counts as lost there if its fastest atom's distance to one of its 4 nearest neighbours changes by over 0.3 Å. Any band still running 120 minutes into the search is stopped, and so is any relaxation at 180 minutes.", "Fixed settings of the denser bands in PET-OMat: up to 12 hops that still have no saddle, and may decide the easiest path or the barrier that was asked for, get such bands from two starts, and keep the lower. Those have 7 to 35 images between their ends, whatever number the run has set, and springs of 5 eV/Å². FIRE moves them whole for up to 250 steps, and only then do their top images climb, by BFGS. They are given up 220 minutes into the search, and in this potential the search's other two limits on time are 180 minutes longer than usual.", "Fixed settings of DFT's correction of a hop: it takes up to 10 quasi-Newton steps, which start from the potential's force constants and move no atom over 0.2 Å. They end once the next is predicted to change the energy by under 0.02 eV, or 0.06 after the last that is allowed, and that change is added. A saddle whose first forces reach 0.15 eV/Å (rms) is also tested by a step off it, if any step is left."], "caution": "The crystal's structure or ground state is in some doubt; see the notes after the results.", "structure": {"cell": {"a": 8.243, "b": 5.926, "c": 10.975}, "sites": [["Ba", "4c", 0.0198, 0.25, 0.1899], ["Ba", "4c", 0.1729, 0.25, 0.5752], ["In", "4c", 0.2361, 0.25, 0.8955]], "relaxed_in": "r²SCAN", "starting_structure": "a calculated one from the Materials Project"}, "values": {"barrier_in_all_three_directions_eV": 0.36, "hops_calculated_in_DFT": [{"between": "Ba1 and Ba2", "length_Å": 4.08, "direction": "in the ac plane", "saddle_above_the_lowest_form_eV": 0.29}, {"between": "Ba1 and Ba2", "length_Å": 4.24, "saddle_above_the_lowest_form_eV": 0.31}, {"between": "Ba1 and Ba2", "length_Å": 4.1, "saddle_above_the_lowest_form_eV": 0.36}], "energy_above_the_lowest_form_eV": {"Ba1": 0.0, "Ba2": 0.23}, "neighbours_of_the_moving_atom": {"at_the_limiting_saddle": "3 In at 3.52 to 3.60 Å and 6 Ba at 4.10 to 4.65 Å", "nearest_other_atom_there": "Ba at 5.03 Å", "nearest_In_there_had_they_not_moved": "3.23 to 3.38 Å", "nearest_In_when_it_is_on_its_lattice_site": "4 at 3.55 to 3.64 Å"}, "size_correction_in_the_barrier_eV": -0.02, "by_the_learned_potential_alone": {"barrier_in_all_three_directions_eV": 0.28, "energies_along_the_limiting_hop_without_size_correction_eV": [0.0, 0.07, 0.18, 0.26, 0.28, 0.27, 0.21, 0.12, 0.07], "limiting_hop_bows_by_Å": 0.2}}, "ground_state": {"method": "r²SCAN", "program": "dft", "energy_above_hull_meV_per_atom": 10, "magnetic_order": "ferromagnetic", "kind_of_order_is_decided_in_this_method": false}, "notes_on_the_results": {"notes": ["As the potential relaxes it, without DFT, the vacancy is lowest at Ba1. It is 0.07 eV higher at Ba2.", "The supercell's net moment is 7.5 μB with the vacancy at rest, and 5.1 at the saddle. Each was started from one pattern of spins, and other states of the spins or orbitals, which weren't searched, could shift the barrier.", "On the potential's vacancy and saddle, r²SCAN found forces of 0.05 eV/Å (rms). Relaxing them in r²SCAN moved atoms by up to 0.12 Å. That took 1 step for the vacancy and 1 step for the saddle.", "Of 11 candidate hops, the potential has a finished band for 6. With no correction for the cell's size, it has the limiting hop's top at 0.28 eV. The lowest hops that this calculation left to the potential are one from Ba1 to Ba2, of 4.41 Å in the ac plane, with its top at 0.40 eV; one from Ba1 to Ba1, of 4.33 Å in the ac plane, at 0.49 eV; one from Ba2 to Ba2, of 4.43 Å, at 0.56 eV. Those with no finished band include one from Ba1 to Ba1, of 5.13 Å, whose roughly relaxed middle lies at 0.84 eV.", "The easiest path, which crosses the crystal along b, takes 0.31 eV, by a calculation that rests partly on structures which only the potential relaxed.", "In the supercell the potential has 0.28 eV for the saddle that limits its own easiest path, and on the same structures, with no atom moved, a second potential, MACE-MPA-0, has 0.45 eV.", "The remaining notes are on the crystal's structure and ground state.", "Learned potentials relaxed some other structures of this formula and put them higher, and DFT didn't calculate them, so one may still be lower.", "The magnetic order is undecided, since the lowest states are too close to rank with confidence. DFT often gives a metal weak moments that the real one lacks, so this one's may not be real."]}, "run_times": {"this_property": ["The learned potential PET-OMat, relaxations and nudged elastic bands for a vacancy's hops, then single points of the smaller cell in MACE-MPA-0 (47 atoms, at least 6 paths, minima and saddles relaxed again with 287 atoms): 3.1 min on 16 vCPUs (AMD EPYC).", "The learned potential PET-OMat, finite-difference Hessian to precondition DFT's steps, 5 runs (47 atoms): 22 to 31 s each on 4 vCPUs (AMD EPYC), summing to 2.2 min.", "r²SCAN single point, 11 runs (47 atoms, 3×3×3 k-mesh, spin-polarised): 7.1 to 36 min each on 16 vCPUs (AMD EPYC), summing to 3.3 h.", "Together these used 54 vCPU-hours."]}}